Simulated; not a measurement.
{"formula": "CdFeI4", "space_group": "I-4", "property": "band gap", "method": {"name": "HSE06, without phonons or spin–orbit coupling, but for the values that name the coupling", "program": "dft", "known_error": "In our tests on 44 magnetic insulators of 3d metals, HSE06 missed the measured gap, mostly an edge of absorption, by 0.7 eV on average, and was usually too wide."}, "notes": ["Whether the gap is direct is judged in the zone of the magnetic cell, which is twice as large as the crystal's primitive cell and folds its bands.", "Excitations within a partly filled d shell can absorb light far below this gap.", "That is with the moments along c, and is only an estimate, since a magnet's band edges may be other states in the two methods.", "The remaining notes are on the crystal's structure and ground state.", "r²SCAN+U+rVV10 can choose the wrong magnetic order, or give one to a crystal that really has none."], "values": {"band_gap_eV": 3.13, "gap_type": "indirect", "least_direct_gap_eV": 3.21, "band_gap_with_spin_orbit_eV": 2.91, "sizes_of_the_largest_moments_within_atomic_spheres_μB": {"Fe": 3.6}}, "structure": {"cell": {"a": 6.209, "c": 12.182}, "sites": [["Cd", "2a", 0, 0, 0], ["Fe", "2c", 0, 0.5, 0.25], ["I", "8g", 0.2356, 0.2339, 0.3719]], "relaxed_in": "r²SCAN+U+rVV10 (U = 2.5 eV on Fe)", "starting_structure": "a calculated one, made by putting other elements into a structure from the Materials Project or the Crystallography Open Database and relaxing it with the learned potential PET-OMat"}, "ground_state": {"method": "r²SCAN+U+rVV10", "program": "dft", "energy_above_hull_meV_per_atom": 39, "band_gap_eV": 2.5, "band_gap_with_spin_orbit_eV": 2.28, "magnetic_order": "antiferromagnetic"}, "notes_on_the_results": {"notes": ["The gap with spin–orbit coupling is HSE06's, less the 0.22 eV that the coupling takes from the gap in r²SCAN+U+rVV10 on this structure."]}, "run_times": {"this_property": ["HSE06 single point with band energies (12 atoms, 18 k-points, bands at 7 k-points, spin-polarised): 1.8 min on 16 vCPUs (AMD EPYC)."]}}